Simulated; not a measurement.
{"formula": "Ga(NO2)(NO3)4", "space_group": "C2", "property": "refractive index and optical absorption", "method": {"name": "r²SCAN+rVV10 by independent particles, moved to HSE06's gap, without excitons, local fields, phonons or spin–orbit coupling", "program": "dft", "known_error": "In our tests on three crystals of molecules or rare-gas atoms the refractive index was 6 to 9% too high, partly because their relaxed cells are denser than the measured ones."}, "notes": ["The onsets rest on HSE06's gap, which is too narrow in such crystals, and leave out excitons, which lower a real edge and so take back much of that error, or reverse it. In our two tests, that gap lay 0.3 and 0.4 eV above the measured edge of absorption.", "Coordinates of k are in the reciprocal axes of the conventional cell.", "The remaining notes are on the crystal's structure and ground state.", "In a crystal of molecules, the gap in r²SCAN+rVV10 was typically 35 to 45% narrower than by G₀W₀ in our tests."], "structure": {"cell": {"a": 13.038, "b": 5.726, "c": 8.791, "beta": 132.31}, "sites": [["Ga", "2a", 0, -0.0146, 0], ["N", "2b", 0, 0.8546, 0.5], ["N", "4c", 0.1323, 0.7071, 0.9728], ["N", "4c", 0.169, 0.2987, 0.3229], ["O", "2b", 0, 0.0497, 0.5], ["O", "2b", 0, 0.6596, 0.5], ["O", "4c", 0.0478, 0.8709, 0.8418], ["O", "4c", 0.065, 0.3261, 0.2967], ["O", "4c", 0.159, 0.1762, 0.1857], ["O", "4c", 0.1453, 0.7008, 0.1288], ["O", "4c", 0.1898, 0.5804, 0.9424], ["O", "4c", 0.2166, 0.8776, 0.5344]], "relaxed_in": "r²SCAN+rVV10", "starting_structure": "a measured one from the Crystallography Open Database"}, "values": {"refractive_index_at_long_wavelengths": 1.66, "electronic_permittivity": 2.75, "refractive_index_at_589_nm": 1.69, "refractive_index_at_589_nm_by_polarisation": {"at 53° from c": 1.64, "along b": 1.69, "at 10° from a": 1.73}, "birefringence_at_long_wavelengths": 0.08, "birefringence_at_589_nm": 0.088, "abbe_number": 32, "onset_of_direct_absorption_at_1_per_μm_eV": 3.72, "onset_above_band_gap_eV": 0.0, "onset_of_direct_absorption_at_10_per_μm_eV": 3.84, "direct_absorption_at_589_nm_per_μm": 0, "efficiency_of_an_ideal_solar_cell_0.5_μm_thick_by_direct_absorption_percent": 0.5}, "ground_state": {"method": "r²SCAN+rVV10", "program": "dft", "energy_above_hull_meV_per_atom": 0, "magnetic_order": "none"}, "notes_on_the_results": {"notes": ["Every transition is moved up by 1.52 eV, which makes the least direct gap 3.72 eV, as in HSE06. That is also its band gap.", "The transition across r²SCAN+rVV10's least direct gap, at the zone-boundary point k = (1, 0, −0.5), is weak: its Kane energy 2|p|²/m is 0.02 eV, as a mean over polarisations. No transition at that point up to 3.0 eV higher has a mean Kane energy of 1 eV.", "Some polarisation reaches 1 per μm at 3.72 eV, and at 3.81 eV all of them do, a spread of 0.09 eV. The first polarisation lies at 3° from a and the last perpendicular to the ab plane, 87° apart.", "Up to 11 eV, the mean ε₂, smoothed by 0.1 eV, has 8 peaks, of which the lowest in energy and the most prominent are 0.50 at 3.9 eV, 0.32 at 4.4 eV, 6.9 at 7.3 eV and 7.9 at 9.5 eV.", "The remaining notes are on the crystal's structure and ground state.", "Its volume ends 5% smaller than in the measured structure from which it began. The calculation leaves out thermal and zero-point expansion."]}, "run_times": {"this_property": ["HSE06 single point with band energies (20 atoms, 45 k-points, bands at 6 k-points): 30 s on 16 vCPUs (AMD EPYC).", "r²SCAN+rVV10 single point with independent-particle optics (20 atoms, 75 k-points, 116 bands, k·p interpolation between the k-points): 55 s on 4 vCPUs (AMD EPYC).", "r²SCAN+rVV10 single point with independent-particle optics (20 atoms, 75 k-points, 1 k-point for the optics, 28 empty bands): 21 s on 16 vCPUs (AMD EPYC).", "Together these used 17 vCPU-minutes."]}}